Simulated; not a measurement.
{"formula": "Sr2YS3", "space_group": "Fddd", "property": "relaxed structure and formation energy", "method": {"name": "r²SCAN+rVV10", "program": "dft"}, "notes": ["A learned potential took the relaxation's first steps, and DFT finished it. No distortion of lower symmetry was looked for, except any that an order of spins or orbitals brings, so the crystal may be unstable against one.", "The hull is built from a list of measured and predicted phases of these elements, in the same method. Most of those were relaxed by a learned potential and then loosely by DFT, which in a few left the potential's cell as it was.", "In our tests the cohesive energies of 22 transition metals missed by 0.4 eV per atom on average, and a compound carries its elements' errors in proportion.", "The states at the Fermi level are averaged over about 0.1 eV.", "A label such as Sr1 counts that element's sites, in the structure's order.", "Our list of phases has no other structure of this formula, so none was compared."], "structure": {"origin_choice": 2, "cell": {"a": 8.25, "b": 11.637, "c": 24.563}, "sites": [["Sr", "16g", 0.125, 0.125, 0.043], ["Sr", "16g", 0.125, 0.125, 0.3733], ["Y", "16g", 0.125, 0.125, 0.5414], ["S", "16e", 0.3929, 0.125, 0.125], ["S", "32h", 0.1162, 0.3669, 0.7116]], "relaxed_in": "r²SCAN+rVV10", "before_relaxation": {"source": "a calculated one from the Alexandria database", "space_group": "Fddd", "origin_choice": 2, "cell": {"a": 8.3, "b": 11.714, "c": 24.756}, "sites": [["Sr", "16g", 0.125, 0.125, 0.043], ["Sr", "16g", 0.125, 0.125, 0.3734], ["Y", "16g", 0.125, 0.125, 0.5416], ["S", "16e", 0.393, 0.125, 0.125], ["S", "32h", 0.1162, 0.3664, 0.7115]]}}, "values": {"formation_energy_eV_per_atom": -2.394, "energy_above_hull_meV_per_atom": 35, "cohesive_energy_eV_per_atom": 5.3, "band_gap_eV": 0.0, "states_at_fermi_level_per_eV_per_atom": 0.29, "unenhanced_sommerfeld_coefficient_mJ_per_K2_per_mol_of_atoms": 0.68, "density_g_per_cm3": 4.06, "volume_Å3_per_atom": 24.57, "magnetic_order": "none", "dimensions_of_bonding": 3, "is_polar": false, "nearest_neighbours_Å": {"Y–S": 2.8, "Sr–S": 2.91}, "neighbours": {"Sr1": "6 S (2 at 2.93, 2 at 2.99 and 2 at 3.01 Å) [SrS₆ octahedron, angles 85 to 95°]", "Sr2": "6 S (2 at 2.91, 2 at 2.95 and 2 at 2.98 Å) [SrS₆ octahedron, angles 85 to 94°]", "Y": "6 S (2 at 2.80, 2 at 2.81 and 2 at 2.82 Å) [YS₆ octahedron, angles 86 to 92°]", "S1": "2 Y at 2.81 Å and 4 Sr (2 at 2.91 and 2 at 2.99 Å)", "S2": "2 Y at 2.80 and 2.82 Å and 4 Sr at 2.93 to 3.01 Å"}, "lowest_mixture_of_other_formulas": [{"formula": "SrS", "space_group": "Fm-3m", "share_of_atoms": 0.667, "formation_energy_eV_per_atom": -2.489, "structure_is_from": "the Materials Project"}, {"formula": "YS", "space_group": "Fm-3m", "share_of_atoms": 0.333, "formation_energy_eV_per_atom": -2.308, "structure_is_from": "the Materials Project"}], "energy_above_that_mixture_meV_per_atom": 35}, "notes_on_the_results": {"notes": ["Through its 6 S, Sr1 shares edges with 8 Sr and 4 Y, and corners with 2 Sr (Sr–S–Sr 174°) and 4 Y. Through its 6 S, Sr2 shares edges with 7 Sr and 5 Y, and corners with 4 Sr (Sr–S–Sr 174°) and 2 Y. Through its 6 S, Y shares edges with 9 Sr and 3 Y, and corners with 6 Sr.", "The formation energy is relative to fcc Sr (ferromagnetic in r²SCAN+rVV10, unlike the real metal; the moments lower that metal by about 8 meV per Sr atom), hcp Y (ferromagnetic in r²SCAN+rVV10, unlike the real metal; the moments lower that metal by about 40 meV per Y atom) and orthorhombic S₈.", "No lower state came from starting with parallel or opposed spins."], "on_the_method": {"known_error": "On compounds with a large volume per atom in our tests, it missed measured formation enthalpies by 0.06 eV per atom and volumes by 1.7% on average. Its competing phases and elements may have used any of our builds. Put on one zero, their energies agreed within 0.13 meV per atom in nine of ten, but about one magnetic run in fifty ended in another state."}}, "run_times": {"relaxation_and_ground_state": ["The learned potential PET-MAD, first guess at the structure, which DFT may not use (24 atoms): 10 s on 4 vCPUs (AMD EPYC).", "r²SCAN+rVV10 single point, 12 runs: from 10 s (24 atoms, 75 k-points, light settings) to 35 s (24 atoms, 75 k-points, spin-polarised, light settings) on 16 vCPUs, summing to 4.0 min.", "r²SCAN+rVV10 relaxation (24 atoms, 96 k-points, 4 steps): 33 s on 16 vCPUs (Intel Xeon).", "r²SCAN+rVV10 single point with band energies (24 atoms, 96 k-points, bands at 94 k-points): 36 s on 16 vCPUs (AMD EPYC).", "Together these used 83 vCPU-minutes."]}}